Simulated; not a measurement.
{"formula": "Sc4SiSe3", "space_group": "I4/mmm", "property": "Bader charges", "method": {"name": "r²SCAN, with Bader's analysis of the density", "program": "our DFT code", "known_error": "In our tests on over 100 crystals, our DFT code's and VASP's mean charges of an element differed by 0.01 e in the median, and by about 0.3 e at most, in perchlorates, where our DFT code's match a calculation with all the electrons."}, "notes": ["A Bader charge is not an oxidation state: in a salt it's usually smaller, and in an alloy it also counts how the atoms share the space.", "Our own script averages the atoms' charges, and gives any maximum of the density on a bond between two like atoms of a non-metal or metalloid to those atoms.", "Electrons between the atoms, as in an electride, count as an atom's unless the density has a maximum there."], "structure": {"cell": {"a": 5.449, "c": 11.011}, "sites": [["Sc", "4c", 0, 0.5, 0], ["Sc", "4e", 0, 0, 0.2375], ["Si", "2a", 0, 0, 0], ["Se", "2b", 0, 0, 0.5], ["Se", "4d", 0, 0.5, 0.25]], "relaxed_in": "r²SCAN", "starting_structure": "a calculated one from the Alexandria database"}, "values": {"mean_charges_e": {"Sc": 1.6, "Si": -1.97, "Se": -1.48}, "mean_basin_volumes_Å3": {"Sc": 11.4, "Si": 30.5, "Se": 29.1}}, "ground_state": {"method": "r²SCAN", "program": "our DFT code", "energy_above_hull_meV_per_atom": 3, "magnetic_order": "none"}, "run_times": {"this_property": ["Our DFT code, r²SCAN single point with Bader charges (8 atoms, 600 k-points): 11 s on 4 vCPUs (AMD EPYC)."]}}